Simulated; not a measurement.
{"material": "amorphous Zn₄₇Sn₃₇Ga₁₆ oxide", "nominal_atomic_percent": {"Ga": 6.53, "O": 59.18, "Sn": 15.1, "Zn": 19.18}, "how_its_cells_were_made": "The learned potential PET-MAD-S 1.6 cooled 6 melts of about 99 atoms (starting temperature 3200 to 3700 K) at 70 to 81 K/ps, with its pressure corrected to DFT's, to 45% of their starting temperature, and then to 300 K in a few ps. VASP, in r²SCAN+rVV10 without spin, then relaxed each glass's atoms and volume at 0 K. Springs kept the hot anions from pairing. So fast a quench leaves more disorder than a real glass has, and the composition may really crystallise or unmix.", "cell": "Number 5 of 6. One cell's values scatter about the glass's.", "atoms_in_the_cell": {"Ga": 6, "O": 58, "Sn": 15, "Zn": 19}, "structure": {"method": "A learned potential's quench, last relaxed in r²SCAN+rVV10 by our DFT code.", "cubic_cell_side_angstrom": 10.691, "positions_angstrom": {"Ga": [[0.58, 2.89, 6.42], [2.24, 0.38, 7.97], [2.98, 7.45, 8.46], [5.06, 2.09, 2.05], [3.2, 8.26, 3.41], [8.76, 2.0, 4.42]], "O": [[7.02, 8.61, 2.94], [0.09, 6.72, 0.04], [8.02, 0.43, 3.86], [5.26, 3.34, 9.03], [7.11, 5.33, 7.15], [6.33, 0.8, 9.35], [7.98, 8.94, 10.58], [3.66, 1.5, 7.25], [10.61, 4.64, 4.23], [5.31, 5.95, 9.58], [8.51, 3.03, 8.92], [0.11, 10.09, 4.65], [9.11, 0.19, 8.25], [0.17, 1.63, 0.12], [6.75, 2.15, 6.8], [8.03, 3.57, 4.91], [8.4, 9.24, 6.02], [10.07, 1.93, 3.12], [0.4, 9.4, 9.85], [1.95, 1.57, 2.62], [5.35, 9.06, 10.19], [9.16, 6.38, 5.33], [5.78, 10.61, 6.02], [10.02, 4.16, 7.07], [4.41, 3.92, 6.29], [7.03, 6.72, 1.04], [1.74, 7.42, 2.49], [2.96, 0.59, 9.66], [1.14, 4.39, 1.58], [6.72, 5.62, 3.78], [6.68, 8.05, 8.06], [9.52, 6.64, 2.64], [2.84, 4.43, 9.58], [6.12, 3.23, 0.98], [1.41, 6.98, 5.42], [1.25, 6.75, 8.21], [1.11, 2.01, 7.99], [8.26, 0.94, 0.57], [4.4, 5.53, 1.57], [10.06, 9.3, 1.67], [4.05, 6.77, 4.17], [3.93, 6.45, 7.16], [1.75, 4.52, 6.6], [6.19, 7.93, 5.49], [4.49, 8.31, 2.15], [2.95, 9.61, 4.57], [1.02, 9.96, 7.17], [8.82, 4.11, 1.85], [2.25, 9.97, 1.3], [1.52, 2.17, 5.05], [3.63, 2.58, 0.86], [5.04, 2.02, 3.87], [5.26, 0.34, 1.55], [2.69, 7.6, 10.31], [2.7, 4.47, 3.82], [9.4, 6.99, 7.77], [3.36, 9.08, 7.62], [9.61, 1.75, 6.08]], "Sn": [[6.91, 9.63, 4.62], [6.52, 7.47, 9.96], [3.25, 5.43, 5.47], [7.77, 7.21, 6.57], [8.09, 3.61, 7.02], [0.13, 5.95, 6.66], [2.07, 1.25, 0.67], [5.71, 6.8, 2.63], [1.12, 3.27, 3.35], [8.61, 5.1, 3.67], [9.94, 10.45, 6.43], [1.02, 8.43, 0.82], [4.6, 4.32, 0.0], [5.01, 1.98, 5.79], [6.64, 10.42, 0.34]], "Zn": [[10.43, 7.9, 8.98], [5.3, 5.07, 7.8], [2.92, 3.46, 7.9], [9.36, 2.37, 1.31], [10.12, 5.33, 1.2], [5.1, 8.73, 6.92], [10.09, 1.91, 9.0], [1.79, 0.41, 4.18], [3.82, 9.15, 0.53], [0.34, 6.77, 3.79], [9.83, 10.54, 3.06], [2.62, 5.54, 2.2], [8.48, 8.03, 1.74], [4.58, 1.51, 9.11], [7.07, 2.62, 10.09], [9.55, 10.36, 10.46], [1.59, 5.71, 10.05], [7.23, 0.42, 7.67], [2.05, 8.76, 6.04]]}}, "density": {"method": "The volume that VASP's r²SCAN+rVV10 gave after the learned potential's quench.", "known_error": "It was 4% from the measured density (root mean square) in 45 oxide glasses and dense films.", "g_per_cm3": 5.94}, "thermal_conductivity": {"method": "Calculated by the harmonic theory of Allen and Feldman, in r²SCAN+rVV10 without spin, by our plane-wave PAW DFT code. That relaxed the cell's atoms again at its volume, to 0.003 eV/Å, and found its force constants by perturbation theory, at 500 eV and Γ. They were interpolated to 4×4×4 wavevectors, with the long-ranged forces of the Born charges. A mode's diffusivity sums its couplings to the others by the heat flux, and we gave that sum's delta function a Gaussian's standard deviation of 1 meV, which is four spacings of the lower half of the modes. The modes have Bose–Einstein statistics, and the structure is frozen at every temperature. Anharmonicity, the long free paths of sound waves, any electrons' heat and a film's interfaces are left out.", "known_error": "It usually reads low, and it failed its check on films. For about 55 bulk oxide glasses at room temperature, it gave a median 0.8 of the measured value, and 0.65 to 1.1 for eight in ten. About a quarter of those were measured as diffusivities, which we multiplied by our own heat capacities. For 19 oxide and nitride films the median was 0.8 too, but that range was 0.5 to 1.6, and it predicted the changes between one laboratory's films no better than assuming none. In–Zn and In–Ga–Zn oxides read 0.45 to 0.75, and no oxide of Hf or Zr could be checked. Other temperatures are nearly unchecked, and the cold values can be much lower still, as Si₃N₄'s was at 100 K.", "at_300_k_w_per_m_k": 0.739, "along_x_y_and_z_at_300_k_w_per_m_k": [0.73, 0.722, 0.765], "by_temperature_w_per_m_k": {"100 K": 0.426, "150 K": 0.553, "200 K": 0.639, "250 K": 0.698, "300 K": 0.739, "400 K": 0.789, "500 K": 0.817, "600 K": 0.833}}, "dielectric_response": {"method": "Perturbation theory in r²SCAN+rVV10 by our DFT code, on a shifted 2×2×2 mesh, with the ions' part from the harmonic modes at Γ. One soft mode can dominate that part in a cell.", "known_error": "These weren't themselves checked against measurements. In 356 oxide cells both constants were a median 2% above those of a method in VASP, whose static constant erred by about 25% against measured oxides. That one was 1.6 to 1.8 times too high for five of nine films with much La or Zr, and only 0.4 to 0.6 of the four highest measured constants, those of Nb₂O₅, SrTa₂O₆, LaLuO₃ and a bismuth borate.", "electronic_dielectric_constant": 4.1, "static_dielectric_constant": 14.4, "mean_born_charges_e": {"Ga": 2.91, "O": -2.02, "Sn": 3.97, "Zn": 2.12}}, "run_times": ["r²SCAN+rVV10 relaxation, perturbation theory with a field and Allen–Feldman sums in our DFT code (98 atoms): 668 s on 16 vCPUs (AMD EPYC)."]}